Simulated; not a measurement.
{"film": "amorphous In–Ga oxide (In:Ga = 1:1)", "defect": "one H in an oxygen vacancy", "series": "Single H atoms in oxygen vacancies in amorphous In–Ga oxide (In:Ga = 1:1), from site to site", "method": "Plane-wave PAW DFT in our DFT code, at the one k-point (¼, ¼, ¼) and at the film's own fixed lattice. r²SCAN found the structures, with the middle of a smooth cutoff at 330 eV in the searches and then at 540 eV. HSE06, DD-PBE0 and HISS are single points at those structures, at 510 eV. DD-PBE0 has 1/ε∞ = 0.275 of exact exchange, by the film's calculated ε∞, and HISS is a double range-separated hybrid. An even number of electrons was relaxed without spin, and then tested for a lower magnetic state in r²SCAN, but in the hybrids only at saddles with a narrow gap. \"HSE06, relaxed\" is no single point, but has each structure converged again in HSE06. At each charge DFT relaxed starting structures about the site, and for a full shell that stayed there a learned potential proposed more. The lowest form at the site was taken, which needn't be the lowest in the cell. Where hops were searched, it then settled, step by step, into any lower minimum that it reaches with its electrons kept, either over less than 0.2 eV or, if that minimum is no hop away, by a way no higher than its lowest hop. Values are for the settled form unless they say otherwise. Only forms with the H on metal were searched, and a hydroxyl beside trapped electrons may lie lower. Further electrons count as the defect's if a metal within 4.2 Å of the H has a good share of them, so their trap may be a new bond beside it. Some starts at −1 moved metals or an O by 1 to 3 Å to make room for one, and how fast such a form arises is unknown. The learned potential followed up only the first round of those starts, and only where that gave a new or lower form. A formation energy has the Fermi level at the conduction edge, counts O from ½O₂ and H from ½H₂ at rest, and has Kumagai and Oba's correction for a charge's images. A level (q/q′) is the Fermi level at which those charges tie. Levels are counted from the same method's conduction edge in the perfect cell, with its atoms at rest, so a negative one is in the gap and a positive one in the band. That edge is at Γ, from a 2×2×2 mesh. Electrons that spread over more than a quarter of the atoms are the band's, and give no value. Atoms' shares and charges, lengths and harmonic wavenumbers are r²SCAN's. A free energy adds the ideal gas and three modes for each atom that comes or goes, and no other change in the film's vibrations or edges. To see whether the glass itself had relaxed, each full shell's form was undone, with any missing O put back in the best of up to 25 holes. A form one hop away wasn't, and may include such a gain. It's the end of one of the lowest few hops, and others may end lower. In, Ga and Zn count as bonded to O within 2.65, 2.35 and 2.5 Å, and to H within 2.45, 2.2 and 2.25. A bond to O is broken or made if it passes that by 0.15 Å on both sides. Coordinates are in Å from the O, the vacant site, the H or the middle of two H.", "film's_making": "The film is modelled by 8 cubic, periodic and stoichiometric cells of 180 atoms, with no surface and no hydrogen of their own. A learned potential cooled each from a melt, at 10 K/ps from 1,900 to 700 K, at no pressure. r²SCAN relaxed the cells to zero pressure, though a cube keeps a shear stress of about 1 GPa, and aged them: it put a vacancy (neutral, and +2) or a proton at each O, or a hydride beside each metal atom, relaxed, undid that and relaxed again, and kept any form that was over 0.04 eV lower with no O–O or metal–metal bond. A wider search can still find lower ones. A sputtered or ALD film isn't made so, and its structure may differ.", "known_errors": "At 34 sites r²SCAN's search was repeated with twice the effort and another seed. Of their 60 forms, 49 kept their energy within 0.05 eV. Seven came out lower, by up to 0.4 eV (about 30% of r²SCAN's gap), and four higher, by up to 0.75. Forms in five compositions were relaxed again in cells eight times as large, in r²SCAN at the lower cutoff and with no new search. Some bare vacancies then gave their electrons to the band, and fell by 0.4 to 1.5 eV (30% of r²SCAN's gap or more), so the small cell can hold forms that a film wouldn't. They were all three neutral ones whose filled level lay within 0.3 eV of the conduction edge, three of 13 from there to 0.7, and seven of nine at +1 within 0.6, but none of 13 deeper forms. With electrons kept at the defect, 39 levels moved by 0.05 eV (root mean square; 4% of that gap), and 81 formation energies by 0.06, but 20 others, in which more than five atoms move over 0.5 Å, by 0.18 (15%). At the same structures, 16 r²SCAN levels differed in VASP by 0.04 eV, and 40 formation energies by 0.07 (root mean squares; 3 and 5% of the gap). From each method's conduction edge, 29 levels lay on average 0.57 eV higher in r²SCAN than in the RPA with G₀W₀'s edge, and 0.40 higher in HSE06 (19 and 14% of G₀W₀'s gap). DD-PBE0's and HISS's differed from the RPA's by 2 and 5% of it (root mean squares), though their gaps are 17% wider. Those tests were made before starts that rearrange the film were added at −1. With about twice the starts, that form's energy then stayed within 0.05 eV at 11 of 16 sites, fell at two, by up to 0.7 eV (about half of r²SCAN's gap), and rose at three, by up to 0.5. In cells eight times as large, 20 forms with two electrons trapped beside one H were relaxed again too. Five of the nine whose filled level lay over r²SCAN's conduction edge or within 0.3 eV of it gave them to the band, but none of 11 deeper ones. With their electrons kept, their levels moved by 0.05 eV (root mean square; 3% of r²SCAN's gap). ", "lab_check": "We found no measured thermodynamic level or formation energy of this defect in an amorphous film, so those and their trends with composition are unchecked. In crystalline ZnO, r²SCAN makes H on an O site a shallow donor, as is observed. Five of hydrogen's harmonic wavenumbers in crystalline ZnO and In₂O₃ were 5.3% from measured ones in r²SCAN (root mean square, with the stretches' anharmonicity taken out), which just misses our bar of 5%. This defect's two were 8% low and 5% high. HSE06's gap of amorphous InGaZnO₄ is 21% under measured ones, and DD-PBE0's and HISS's are 8 to 9% over.", "cell": {"atoms": "In36 Ga36 O108", "side_Å": 13.21, "film's_density_g/cm³": 6.02}, "site": "cell 2, site 170 (In2Ga), an O that was chosen at random, apart from its cell's others", "that_O_in_the_perfect_film": {"its_metals_(and_how_many_O_each_has)": "Ga at 1.81 Å (4 O), In at 2.05 Å (5 O), In at 2.21 Å (6 O)", "Bader_charge_e": -1.3, "electron's_potential_energy_over_the_mean_at_O_eV": 0.33, "atoms_within_3.5_Å_xyz": "O 0.00 0.00 0.00; Ga -0.29 -0.92 1.53; In 1.92 0.37 -0.62; In -1.88 1.15 0.17; O -1.90 -0.13 1.99; O 0.93 1.83 -1.88; O -2.87 -0.58 -0.45; O -1.05 -2.57 1.10; O -0.80 2.83 0.60; O 1.17 -0.80 2.65; O 2.64 -1.49 0.31; Ga -0.38 1.03 -2.92; O -0.61 -0.77 -2.99; Ga 0.83 -1.82 -2.48; O -1.92 1.75 -2.03; O 2.34 -0.81 -2.35; O 0.54 -3.17 -1.31"}, "cell's_gap_eV": {"r²SCAN": 1.57, "HSE06": 2.59, "DD-PBE0": 3.52, "HISS": 3.54, "HSE06, relaxed": 2.65}, "calculated_static_permittivity_in_the_correction": 12.9, "charges": [{"charge": "+1", "starting_structures": "27", "hydrogen_is": "H on metal", "hydrogen": [{"nearest_O_Å": 2.578, "its_metals": "Ga at 1.60 Å (3 O), In at 1.94 Å (4 O)", "Bader_charge_e": -0.44}], "from_the_chosen_site_Å": 0.31, "film's_change": {"furthest_move": "In by 0.83 Å", "move_over_0.5_Å": "1 In and 2 O", "bonds_broken": "2 In–O", "bonds_made": "2 In–O"}, "atoms_within_3.5_Å_xyz": "H 0.00 0.00 0.00; Ga -0.37 -0.68 1.40; In 1.72 0.54 -0.73; O 0.37 1.82 -1.79; O -1.56 0.38 2.22; O 2.42 -1.27 0.25; O -1.23 -2.28 1.09; O 1.03 -0.59 2.61; O -2.92 -0.16 -0.10; In -2.38 1.67 0.84; Ga 0.60 -1.66 -2.54; O -0.85 2.97 0.57; O -0.94 -0.71 -2.95; O 0.31 -2.97 -1.31; O 2.09 -0.62 -2.44; Ga -0.91 1.11 -2.95", "H's_wavenumbers_cm⁻¹": [1840, 950, 554], "formation_energy_eV": {"r²SCAN": 2.97, "HSE06": 2.97, "DD-PBE0": 3.38, "HISS": 3.5, "HSE06, relaxed": 3.05}, "of_which_the_images'_correction_in_r²SCAN_eV": 0.1, "a_lower_form_one_hop_away": {"hop": "from H on metal to a hydroxyl", "barrier_in_r²SCAN_eV": 1.2, "formation_energy_eV": {"r²SCAN": 2.44, "HSE06": 2.35, "DD-PBE0": 2.78, "HISS": 3.01, "HSE06, relaxed": 2.43}}, "to_add_for_a_free_energy_eV": {"for its H, against 0.05 bar of H₂": {"100 °C": 0.32}, "note": "Those two gases can't be in equilibrium together. In H₂, water sets a far lower potential for O, which wasn't calculated."}}, {"charge": "0", "starting_structures": "11, of which 11 gave electrons to the conduction band", "no_form": "r²SCAN found none here, and the hybrids weren't tried."}, {"charge": "−1", "starting_structures": "118, of which 64 gave electrons to the conduction band, 6 trapped their charge elsewhere in the film and 9 went to another place or bonding", "hydrogen_is": "H on metal", "hydrogen": [{"nearest_O_Å": 2.681, "its_metals": "In at 1.79 Å (4 O), In at 2.27 Å (5 O)", "Bader_charge_e": -0.42}], "trapped_electrons": {"of_the_highest_filled_level": "Ga with 4 O has 22% (and gains 0.73 e), In with 5 O has 9% (and gains 0.26 e)", "closest_of_those_metals": "Ga–In at 2.68 Å, against 3.32 in the perfect film"}, "from_the_chosen_site_Å": 0.05, "film's_change": {"furthest_move": "O by 1.13 Å", "move_over_0.5_Å": "5 O and 2 Ga", "bonds_broken": "3 In–O and 1 Ga–O", "bonds_made": "3 In–O and 2 Ga–O"}, "atoms_within_3.5_Å_xyz": "H 0.00 0.00 0.00; In 1.71 0.28 -0.42; In -1.93 1.18 0.22; O 0.85 1.83 -1.77; O -1.92 -0.09 1.98; Ga -0.46 -1.14 2.48; O 1.34 -0.38 2.40; O -1.05 -2.51 0.98; O -2.90 -0.53 -0.44; O -0.80 2.83 0.63; O 2.56 -1.69 0.33; O -0.49 -0.78 -2.99; Ga -0.39 1.06 -2.92; Ga 0.97 -1.83 -2.53; O -1.98 1.68 -2.03; O 2.40 -0.75 -2.22", "H's_wavenumbers_cm⁻¹": [1542, 739, 541], "trapped_electrons'_Kohn–Sham_level_eV": {"r²SCAN": -0.11, "HSE06": -0.59, "DD-PBE0": -1.4, "HISS": -1.03, "HSE06, relaxed": -1.01}, "formation_energy_eV": {"r²SCAN": 4.93, "HSE06": 4.86, "DD-PBE0": 4.6, "HISS": 5.44, "HSE06, relaxed": 4.75}, "of_which_the_images'_correction_in_r²SCAN_eV": 0.03, "to_add_for_a_free_energy_eV": {"note": "Those two gases can't be in equilibrium together. In H₂, water sets a far lower potential for O, which wasn't calculated."}}], "level_(+1/−1)_from_the_conduction_edge_eV": {"r²SCAN": 0.98, "HSE06": 0.94, "DD-PBE0": 0.61, "HISS": 0.97, "HSE06, relaxed": 0.85}, "that_level_with_the_lower_forms_one_hop_away_eV": {"r²SCAN": 1.24, "HSE06": 1.25, "DD-PBE0": 0.91, "HISS": 1.21, "HSE06, relaxed": 1.16}, "stable_charge_at_the_conduction_edge,_before_any_hop": {"r²SCAN": "+1", "HSE06": "+1", "DD-PBE0": "+1", "HISS": "+1", "HSE06, relaxed": "+1"}, "those_methods_agree_on_it": true, "formation_energy_of_this_site's_vacancy_with_no_H,_before_any_settling_elsewhere,_by_charge_eV": {"+2": {"r²SCAN": 2.72, "HSE06": 2.88, "DD-PBE0": 3.73, "HISS": 4.01, "HSE06, relaxed": 3.0}, "0": {"r²SCAN": 2.98, "HSE06": 2.82, "DD-PBE0": 2.9, "HISS": 3.34, "HSE06, relaxed": 2.81}}, "energy_of_filling_it_from_H₂,_for_each_H,_with_electrons_at_the_conduction_edge_eV": {"from charge 0 to +1": {"r²SCAN": -0.01, "HSE06": 0.15, "DD-PBE0": 0.49, "HISS": 0.16, "HSE06, relaxed": 0.24}, "from charge +2 to +1": {"r²SCAN": 0.24, "HSE06": 0.09, "DD-PBE0": -0.35, "HISS": -0.51, "HSE06, relaxed": 0.05}}, "notes": ["At charge −1, in r²SCAN, the highest filled level lies over the conduction edge or within 0.3 eV of it, so in a larger cell the band may take its electrons.", "At charge −1, a start in which the vacancy or its H went to another place or bonding lay 0.3 eV lower in the search."], "note_on_the_runs": "A run of rough relaxations has up to four, with the time of all and the steps of the longest.", "run_times": ["rough r²SCAN relaxations of a search, in our DFT code, 14 runs (180 atoms): 43 to 401 s each on 8 vCPUs (AMD EPYC, Intel Xeon).", "relaxations with a learned potential, and not DFT, 2 runs (180 atoms): 5 to 6 s each on one shared H100.", "rough r²SCAN relaxations of a search, in our DFT code, 71 runs (180 atoms): 197 to 3,498 s each on 4 vCPUs (AMD EPYC, AMD EPYC 9755, Intel Xeon).", "r²SCAN relaxation and single point, in our DFT code, 5 runs (180 atoms): 189 to 528 s each on 8 vCPUs (AMD EPYC, AMD EPYC 9755).", "single points in HSE06, DD-PBE0, HISS, with the search for lower states, in our DFT code, 2 runs (180 atoms): 65 to 74 s each on one H100.", "HSE06 relaxation and single point, in our DFT code, 2 runs (180 atoms): 27 s each on one H100.", "single points in HSE06, DD-PBE0, HISS, with the search for lower states, in our DFT code, 2 runs (180 atoms): 50 to 56 s each on one H200.", "HSE06 relaxation and single point, in our DFT code, 2 runs (180 atoms): 21 to 29 s each on one H200.", "r²SCAN force constants by finite differences, in our DFT code, 3 runs (180 atoms): 303 to 345 s each on 8 vCPUs (AMD EPYC, AMD EPYC 9755).", "the molecule O₂ in each method, in our DFT code (2 atoms): 256 s on 8 vCPUs (AMD EPYC).", "the molecule H₂ in each method, in our DFT code (2 atoms): 149 s on 8 vCPUs (AMD EPYC).", "single points in r²SCAN, HSE06, DD-PBE0, HISS, with the search for lower states, in our DFT code (180 atoms): 158 s on one H200.", "single points in HSE06, with the search for lower states, in our DFT code (180 atoms): 37 s on one H200."]}